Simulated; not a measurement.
{"formula": "CaMn7O12", "space_group": "Im-3", "property": "vacancy", "of": {"defect": "O vacancy", "charge": 0}, "method": {"name": "r²SCAN+U (U = 1.7 eV on Mn) supercell, relaxed in a fixed cell", "program": "dft", "known_error": ""}, "notes": ["It is in a ferromagnetic supercell of 80 atoms that repeats every 10.4 Å.", "The crystal is a metal, so the vacancy's electrons weren't started on chosen atoms, where a U might hold them.", "With a U, the energy of elemental O has a shift that is fitted to measured formation enthalpies.", "In the compound the chemical potential of O is at most its element's, and wherever it is lower, the vacancy costs less by as much.", "The remaining notes are on the crystal's structure and ground state.", "r²SCAN+U can choose the wrong magnetic order, or give one to a crystal that really has none."], "caution": "The crystal's structure or ground state is in some doubt; see the notes after the results.", "structure": {"cell": {"a": 7.388}, "sites": [["Ca", "2a", 0, 0, 0], ["Mn", "6b", 0, 0.5, 0.5], ["Mn", "8c", 0.25, 0.25, 0.25], ["O", "24g", 0, 0.1783, 0.309]], "relaxed_in": "r²SCAN+U (U = 1.7 eV on Mn)", "starting_structure": "a calculated one from the Materials Project"}, "values": {"formation_energy_with_its_atom_put_in_its_element_eV": 3.24, "the_same_with_no_atom_moved_eV": 3.96, "element_as": "O₂'s fitted energy", "change_of_net_moment_muB": 2.0}, "ground_state": {"method": "r²SCAN+U", "program": "dft", "energy_above_hull_meV_per_atom": 0, "magnetic_order": "ferromagnetic", "kind_of_order_is_decided_in_this_method": false}, "notes_on_the_results": {"notes": ["Relaxing moves the nearest atoms: 3 Mn by 0.09 Å outwards on average.", "A learned potential (PET-OMat) gave DFT its first guess, and found no other low minimum by pushing the atoms around this vacancy. From the undistorted crystal, DFT reached the same energy.", "The remaining notes are on the crystal's structure and ground state.", "The Mn ions lie on a symmetry axis and, by a rough count from the net moment, may have their d level partly filled, and no run started from a Jahn–Teller distortion that alternates from ion to ion. So r²SCAN+U could have missed a gap that needs such a distortion, or an order of the orbitals or charges.", "The ground state's Fermi level lies about 1.0 eV above a gap of about 0.5 eV, with 3 electrons between them for every 20 atoms.", "The crystal comes out as a metal with its U, which suits insulators: a U favours moments, and an order of charges or orbitals that would open a gap can be missed."]}, "run_times": {"this_property": ["The learned potential PET-OMat, relaxations of a supercell with a vacancy (79 atoms, 1 defect position): 33 s on 16 vCPUs (Intel Xeon).", "r²SCAN+U relaxation in a fixed cell, 3 runs (3×3×3 k-mesh, spin-polarised): from 2.7 min (79 atoms, 6 steps) to 3.6 min (79 atoms, 7 steps) on 16 vCPUs (AMD EPYC), summing to 9.4 min.", "r²SCAN+U single point, 3 runs (spin-polarised): from 30 s (20 atoms, 864 k-points) to 12 min (79 atoms, 6×6×6 k-mesh) on 16 vCPUs, summing to 14 min.", "r²SCAN+U single point (20 atoms, 108 k-points, spin-polarised): 17 s on 4 vCPUs (AMD EPYC).", "Together these used 6.5 vCPU-hours.", "Its runs, timed or not, include those on the perfect crystal, but not any shared ones behind its element's energy."]}}